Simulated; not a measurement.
{"formula": "Sc5SbAs4", "space_group": "I4/m", "property": "band gap", "method": {"name": "HSE06, without phonons or spin–orbit coupling, but for the values that name the coupling", "program": "dft", "known_error": "In our tests HSE06 closed several narrow gaps, of up to 0.3 eV, and an optical one of 0.75 eV. A zero can also be false where the real crystal has a lower symmetry."}, "values": {"band_gap_eV": 0.0, "band_gap_with_spin_orbit_eV": 0.0}, "structure": {"cell": {"a": 8.78, "c": 5.577}, "sites": [["Sc", "2a", 0, 0, 0], ["Sc", "8h", 0.1886, 0.3965, 0], ["Sb", "2b", 0, 0, 0.5], ["As", "8h", 0.1032, 0.7004, 0]], "relaxed_in": "r²SCAN", "starting_structure": "a calculated one from the Alexandria database"}, "ground_state": {"method": "r²SCAN", "program": "dft", "energy_above_hull_meV_per_atom": 28, "band_gap_eV": 0.0, "band_gap_with_spin_orbit_eV": 0.0, "magnetic_order": "none"}, "notes_on_the_results": {"notes": ["When HSE06 is made self-consistent with spin–orbit coupling, there is still no gap."]}, "run_times": {"this_property": ["HSE06 single point with band energies (10 atoms, 81 k-points, bands at 5 k-points): 38 s on 16 vCPUs (AMD EPYC).", "r²SCAN+SOC single point with band energies (10 atoms, 160 k-points, with a search for the band edges over many further k-points): 26 s on 16 vCPUs (AMD EPYC).", "HSE06+SOC single point with band energies (10 atoms, 81 k-points, bands at 3 k-points): 2.3 min on 32 vCPUs (AMD EPYC).", "Together these used 91 vCPU-minutes."]}}